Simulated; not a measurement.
{"formula": "NiPt5", "space_group": "Cmmm", "property": "magnetic ground state among collinear orders", "method": {"name": "r²SCAN", "program": "dft", "known_error": "On metals of V to Ni other than oxides and halides in our tests, it told rightly whether a magnet has a net moment or is an antiferromagnet in 82 of 96, made strong magnets' net moments 14% too large on average, and gave moments to 13 of 22 that have no magnetic order. Its competing phases and elements may have used any of our builds. Put on one zero, their energies agreed within 0.13 meV per atom in nine of ten, but about one magnetic run in fifty ended in another state."}, "notes": ["The moments are spins alone, and a site's is that within a sphere whose radius is about 0.4 of its atom's shortest bond.", "A label such as Pt2 counts that element's sites, in the structure's order.", "The values with spin–orbit coupling rest on a further run, with no atom moved and the spins started along c. All the others leave it out.", "Plain r²SCAN's moments in the antiferromagnetic metals that we tested were about right where the measured ones are large, but 1 to 2 μB too high where those are about 2 μB or less. Plain r²SCAN also gives moments, small or large, to many metals that have no magnetic order."], "caution": "Some of these results are doubtful; see the notes after them.", "values": {"magnetic_order": "antiferromagnetic", "kind_of_order_is_decided_in_this_method": true, "net_moment_μB_per_formula_unit": 0.0, "site_moments_μB": {"Ni": [1.2, -1.2], "Pt2": [0.16, -0.16], "Pt3": [0.04, -0.04], "Pt1": [0.16, -0.16]}, "with_spin_orbit": {"sizes_of_spin_moments_μB": {"Ni": 1.16, "Pt": {"from": 0.03, "to": 0.16}}}, "without_it_on_the_same_k_points": {"sizes_of_spin_moments_μB": {"Ni": 1.2, "Pt": {"from": 0.06, "to": 0.18}}}, "list_of_orders": [{"order": "the ground state's order (spins opposed in none of the Ni–Ni pairs at 2.70 Å, none at 4.70 Å, none at 7.17 Å and all at 7.19 Å)", "energy_meV_per_magnetic_atom": -63}, {"order": "spins opposed in none of the Ni–Ni pairs at 2.70 Å, all at 4.70 Å, all at 7.17 Å and all at 7.19 Å", "energy_meV_per_magnetic_atom": -46}, {"order": "spins opposed in half of the Ni–Ni pairs at 2.70 Å, none at 4.70 Å, all at 7.17 Å and 3/4 at 7.19 Å", "energy_meV_per_magnetic_atom": -5.8}, {"order": "spins opposed in all of the Ni–Ni pairs at 2.70 Å, none at 4.70 Å, none at 7.17 Å and half at 7.19 Å", "energy_meV_per_magnetic_atom": -0.3}, {"order": "parallel spins", "energy_meV_per_magnetic_atom": 0}]}, "structure": {"cell": {"a": 2.706, "b": 14.102, "c": 4.699}, "sites": [["Ni", "2a", 0, 0, 0], ["Pt", "2c", 0.5, 0, 0.5], ["Pt", "4i", 0, 0.342, 0], ["Pt", "4j", 0, 0.1655, 0.5]], "relaxed_in": "r²SCAN", "starting_structure": "a calculated one from the Alexandria database"}, "ground_state": {"method": "r²SCAN", "program": "dft", "energy_above_hull_meV_per_atom": 44}, "notes_on_the_results": {"notes": ["By their coarse meshes of k-points, the list's energies can be several meV off.", "In a separate calculation of its elastic constants at 0 K, a strain lowered the structure's energy, so it came out mechanically unstable. These values are for it undistorted.", "The crystal's relaxation moved far from the starting structure.", "The crystal's relaxation began in space group Amm2 with 6 atoms in the primitive cell, and ended within 0.03 Å of the higher symmetry of space group Cmmm.", "Another structure of this formula, one from Alexandria in space group Cmmm too but with its atoms arranged differently, lies 44 meV per atom below the crystal.", "Spins are parallel out to 5.42 Å, and opposed in half of the Ni–Ni pairs at 7.17 Å and in none at 8.12 Å. The spins form alternating (010) layers, 7.1 Å apart.", "This is the lowest state found from nine collinear starts. The list's distances and energies, per Ni, are from rougher runs with fewer k-points, on the structure relaxed from parallel spins. With the two compared states relaxed and with the full k-points, this state lies 62 meV per Ni below parallel spins. The list leaves out further states, from +1.1 up."]}}